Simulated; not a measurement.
{"reaction": "[MoOF₄(H₂O)]⁻ + e⁻ ⇌ [MoF₄(OH)₂]²⁻", "what": "Reduction of Mo(V) with 4 × fluoride, at a net charge of −1, to Mo(IV), with no proton", "ligand": {"name": "fluoride", "as_a_neutral_molecule": "HF", "SMILES_without_its_movable_protons,_and_with_its_donors_numbered": "[F-:1]"}, "about": "An equilibrium in water at 25 °C and infinite dilution, of the sort that decides what wet etches, cleans and polishes dissolve and keep in solution. A complex here has one central atom, and is given in its lowest form found, with whatever number of bound waters that has. Ions and ligands are crossed to fill series, so many of these species would really precipitate, polymerise or react further, or form too slowly to be seen, and none of that is considered.", "series": ["Reduction of M(V) with 4 × fluoride, at a net charge of −1, to M(IV), with no proton", "Reduction of Mo(V) with 4 × L, at a net charge of −1, to Mo(IV), with no proton", "Reduction of Mo(V) with n × fluoride, at a net charge of −1, to Mo(IV), with no proton", "Reduction of Mo(V) with 4 × fluoride, at a net charge of q, to Mo(IV), with no proton"], "method": {"solvent": "There are two models of the water, both inside a continuum. The fuller one gives each solute 12 explicit outer waters, beyond any that are bound to its centre. The other has no outer waters. The continuum has no hydrogen bonds, and hydrates small or highly charged ions too weakly, so without outer waters a reaction that neutralises charge is often too favourable by many powers of ten.", "structures": "The learned potential OrbMol-v2, with a cheap continuum and corrections from DFT, searched the number of bound waters, the donors, the protons' places, the shape and the conformation. The lowest forms were then relaxed in B3LYP-D4 by PySCF, in C-PCM water with SMD's radii, with def2-SVP on H to F, def2-TZVP on heavier atoms (less the main groups' f functions), and diffuse functions on N, chalcogens and halogens. They were ranked by their free energy in ωB97M-V, the main method, less 8 kJ/mol for each bound water, which is our estimate of its gain from outer waters. The lowest was given outer waters, as were any close second and any likely form with one or two more bound waters, which may last only among outer ones. The lowest of those was then taken, by that method and the potential's vibrations, or by DFT's own where those were in doubt. It's used in every method. The model with no outer waters uses the form from which that cluster was begun, which needn't be its own lowest. Except under its clusters, a species is described below as it is with no outer waters.", "outer_waters": "The learned potential searched about 250 arrangements of the outer waters on that form, and B3LYP-D4 relaxed the whole of the likeliest cluster in which the solute keeps its protons and ligands. Its vibrations are from one-sided differences of DFT's forces, less the potential's estimate of their anharmonic error. A solute X has the chemical potential of X(H₂O)₁₂, less that of (H₂O)₁₂ at a twelfth of the liquid's concentration. One minimum so stands for the liquid's many arrangements. Bound waters may come off as it relaxes, which leaves more than 12 outer ones, and those further ones are subtracted at water's own chemical potential. The solute's conformation isn't searched again among the waters, so it may keep an inner hydrogen bond that they would really open. A free ligand, or an ion with only water's ligands, usually has the mean of two or three independent searches. Any CCSD(T) value with outer waters is ωB97M-V's, plus what CCSD(T) changes in the reaction without them, in which each proton is for this counted as H₃O⁺ less H₂O. There is none if a species has another form among the waters.", "free_energies": "All methods share the terms for nuclear motion: a rigid rotor with B3LYP-D4's unscaled harmonic vibrations, from differences of its forces, with Grimme's free-rotor entropy for modes under about 100 cm⁻¹. Small imaginary wavenumbers, which waters' nearly free turns often give, count as real. The terms include the spin's multiplicity and the symmetry number, which for a complex and its clusters is that of its donors on the nearest ideal polyhedron, halved if it's chiral and its ligand isn't. A linear complex has the whole molecule's, if that is larger. Other forms, conformers and orbital degeneracy aren't counted. Solutes are at 1 mol/L, and water is the pure liquid.", "stand_ins": "So it searched again, with a closed-shell element standing in for the centre, for the forms and outer waters of [MoOF₄(H₂O)]⁻, and for the forms and outer waters of [MoF₄(OH)₂]²⁻. DFT relaxed both results with the real element, and the second was taken if it was clearly lower or a new form.", "energies": "Final energies are single points by PySCF, in the def2-TZVPD basis with density fitting, in SMD's continuum of water at 25 °C, with SMD18's radii for Br and I and at least 2 Å for each metal. Elements past Kr have def2's scalar-relativistic core potentials, and there is no other relativity, no spin–orbit coupling and no counterpoise correction. The second continuum is C-PCM, with 1.2 times the van der Waals radii (1.32 Å for H, and at least 2.4 Å for metals) and no surface tensions. The values in a vacuum are on the same structures. There most ions with two or more negative charges don't bind their last electrons, which only the basis holds in. Open shells are unrestricted. Several fillings of the centre's open shell were tried where its levels lie close.", "water": "With outer waters, a water molecule's chemical potential is the step from (H₂O)₁₂ to (H₂O)₁₃, by the means of about 16 searches of each. Without them, it's that of one molecule in the continuum, at 55.34 mol/L.", "protons": "With outer waters, the proton's chemical potential is calculated, as the step from (H₂O)₁₂ to H⁺(H₂O)₁₂. Without them it isn't calculated: its hydration free energy is −1112.5 kJ/mol, which Tissandier and colleagues derived from measurements (as given by Kelly, Cramer and Truhlar, J. Phys. Chem. B 111, 408).", "electrons": "The electron is at the standard hydrogen electrode, with H₂ gas at 1 bar calculated in the same method.", "properties": "Charges, spins and Wiberg's bond orders are of ωB97M-V's orbitals in SMD, in intrinsic atomic orbitals that are built on the free atoms' Hartree–Fock orbitals. The frontier levels are that calculation's too, where the lowest empty one is often a diffuse state, and the dipole is about the centre of mass.", "tests": "Of 464 species that were searched again with twice the starts, 13 came out over 14 kJ/mol lower with outer waters, which is 2.5 powers of ten in a constant, and 13 as much higher. The largest fall was 25 kJ/mol. Of 925 searches of outer waters on ions that had several, 1 ended over 25 kJ/mol above their middle one, or the lower of two. Such a stray is left out, but wouldn't be noticed in a complex with a ligand, which nearly always has only one. In 189 reactions with no outer waters, ωB97M-V/def2-QZVPPD was 2.9 kJ/mol from the main method on average (4.2% of their free energies' mean size). In 189 reactions with no outer waters, ωB97M-V by Psi4 was 0.9 kJ/mol from the main method on average (1.3% of their free energies' mean size).", "runs": "The runs below include those on rival forms, whose warnings needn't apply to the forms that are used."}, "results": [{"model": "with 12 outer waters", "equation": "[MoOF₄(H₂O)]⁻ + e⁻ ⇌ [MoF₄(OH)₂]²⁻", "known_error": "Against 76 potentials that were measured, or follow from measured constants, ωB97M-V's values with 12 outer waters were 0.20 V off on average (34% of their mean size), with a mean error of +0.12. The other methods' average misses were: PBE0-D3(BJ) 0.19, r²SCAN-D4 0.31, CCSD(T) 0.08 (on 12). Between like-charged cases that differ only in the ion or the ligand, the 104 changes were off by 35% of their measured mean size, and 96% of the 83 of 0.2 V or more had the right sign. Within one oxidation state, the 46 changes were off by 14% of their measured mean size, and 100% of the 35 of 0.2 V or more had the right sign. The check of ωB97M-V, whose marks were 0.3 V, 50% and 85%, was passed. For the 4 with this case's charges, the mean error was +0.44. Too few have this ion or this ligand to give an error for those.", "scatter": "Independent searches of one solute's outer waters scatter by about 6 kJ/mol, which here is a standard deviation of about 0.08 in the value.", "standard potential against the hydrogen electrode, in V": {"ωB97M-V": -0.64, "PBE0-D3(BJ)": -0.63, "r²SCAN-D4": -0.9}, "agreement": "The 3 methods agree in sign, and span 0.27, or 42% of ωB97M-V's value. They share the structures and the model of the water, whose errors aren't in that spread."}, {"model": "with no outer waters", "equation": "[MoOF₄(H₂O)]⁻ + e⁻ ⇌ [MoF₄(OH)₂]²⁻", "known_error": "Against 76 potentials that were measured, or follow from measured constants, ωB97M-V's values with no outer waters were 0.47 V off on average (83% of their mean size), with a mean error of +0.43. The other methods' average misses were: PBE0-D3(BJ) 0.36, r²SCAN-D4 0.27, LC-ωPBE-D3(BJ) 0.44, CCSD(T) 0.29 (on 12). Between like-charged cases that differ only in the ion or the ligand, the 104 changes were off by 29% of their measured mean size, and 99% of the 83 of 0.2 V or more had the right sign. Within one oxidation state, the 46 changes were off by 18% of their measured mean size, and 100% of the 35 of 0.2 V or more had the right sign. The check of ωB97M-V, whose marks were 0.3 V, 50% and 85%, was missed. For the 4 with this case's charges, the mean error was +0.18. Too few have this ion or this ligand to give an error for those.", "standard potential against the hydrogen electrode, in V": {"ωB97M-V": -0.68, "PBE0-D3(BJ)": -0.93, "r²SCAN-D4": -1.14, "LC-ωPBE-D3(BJ)": -0.77}, "agreement": "The 4 methods agree in sign, and span 0.46, or 68% of ωB97M-V's value. They share the structures and the model of the water, whose errors aren't in that spread.", "in_another_continuum": {"ωB97M-V in C-PCM": -0.76}}], "free_energy's_parts_kJ_per_mol, with H₂ as the reductant": {"ωB97M-V energy in a vacuum": 1813.5, "ωB97M-V SMD solvation": -613.1, "the protons' cited hydration": -1112.5, "B3LYP-D4 nuclear motion, with spin and symmetry": -22.4, "total with no outer waters": 65.5, "ωB97M-V change to the model with outer waters": -3.3, "total with 12 outer waters": 62.2}, "species": [{"species": "[MoOF₄(H₂O)]⁻", "spin": "doublet", "spins_tried": ["doublet"], "ωB97M-V_⟨S²⟩": 0.756, "coordination_number": 6, "shape": "distorted octahedral", "opposite_each_other": ["F and F", "F and F", "H₂O and O"], "bonds_to_the_centre": [{"donor": "F", "B3LYP-D4_lengths_Å": [1.949, 1.949, 1.952, 1.955], "ωB97M-V_bond_orders": [0.55, 0.55, 0.55, 0.54]}, {"donor": "O", "B3LYP-D4_lengths_Å": [1.675], "ωB97M-V_bond_orders": [1.93]}, {"donor": "H₂O", "B3LYP-D4_lengths_Å": [2.432], "ωB97M-V_bond_orders": [0.15]}], "ωB97M-V_charges_e": {"Mo": 1.94, "F, on average": -0.62, "H₂O": 0.1, "O": -0.56}, "ωB97M-V_spin_on_the_centre": 0.93, "most_positive_proton": {"on": "O", "ωB97M-V_charge_e": 0.428, "B3LYP-D4_bond_length_Å": 0.971}, "ωB97M-V_levels_eV": {"highest filled": -8.542, "lowest empty": 0.509}, "ωB97M-V_dipole_D": 5.07, "ωB97M-V_SMD_solvation_energy_kJ_per_mol": -265.9, "B3LYP-D4_zero_point_energy_kJ_per_mol": 91.5, "symmetry_number": 4, "searched": {"relaxations by the learned potential": 528, "constitutions ranked by DFT": 13, "forms that DFT began to relax": 16}, "other_forms": [{"form": "[MoOF₄]⁻", "spin": "doublet", "shape": "square pyramidal", "donors": {"F": 4, "O": 1}, "free_energy_above_it_with_no_outer_waters_kJ_per_mol": {"ωB97M-V": 5.0, "PBE0-D3(BJ)": -1.9, "r²SCAN-D4": 4.8, "LC-ωPBE-D3(BJ)": 0.7}}], "B3LYP-D4_harmonic_wavenumbers_cm⁻¹": "41 121 138 141 190 198 218 223 243 264 273 412 496 526 534 550 563 1006 1578 3757 3831", "B3LYP-D4_atoms_Å": "Mo 0.000 0.000 0.000; F -1.770 -0.365 -0.744; F -0.881 1.104 1.343; F 1.633 1.002 0.374; F 0.730 -0.346 -1.774; O -0.431 2.076 -1.192; O 0.298 -1.431 0.818; H -1.256 2.526 -0.945; H -0.475 1.978 -2.157", "its_clusters_with_outer_waters": [{"hydrogen_bonds_given_to_the_outer_waters": 2, "hydrogen_bonds_taken_from_them": 6, "ωB97M-V_charge_on_them_e": -0.09, "B3LYP-D4_bonds_to_the_centre_Å": {"F": [1.955, 1.957, 1.957, 2.007], "O": [1.672], "H₂O": [2.266]}, "ωB97M-V_chemical_potential_less_that_with_no_outer_waters_kJ_per_mol": -6.7}], "the_first_cluster's_B3LYP-D4_atoms_Å": "Mo 0.000 0.000 0.000; F -1.954 -0.018 0.092; F 0.017 0.827 1.829; F 1.818 0.660 -0.288; F -0.122 -0.276 -1.934; O -0.478 2.139 -0.576; O 0.329 -1.559 0.507; H -1.276 2.596 -0.189; H 0.192 2.845 -0.762; O -2.573 3.356 0.569; H -2.510 2.921 1.451; H -3.433 3.030 0.194; O -4.914 2.257 -0.297; H -4.571 1.629 -0.977; H -4.971 1.714 0.523; O -4.740 0.759 2.053; H -3.893 1.101 2.419; H -5.401 0.935 2.739; O -2.299 1.843 2.862; H -1.464 1.399 2.605; H -2.143 2.216 3.743; O 1.238 4.209 -0.980; H 1.233 4.682 -1.826; H 0.928 4.858 -0.289; O -3.745 0.377 -1.967; H -3.126 0.747 -2.636; H -3.148 0.116 -1.238; O 3.150 2.900 0.564; H 2.827 2.004 0.340; H 2.660 3.463 -0.074; O 0.483 5.672 1.143; H -0.491 5.826 1.132; H 0.626 4.889 1.726; O 1.211 3.362 2.517; H 1.977 3.216 1.913; H 0.635 2.601 2.327; O -2.269 6.015 1.030; H -2.520 6.509 0.235; H -2.466 5.066 0.817; O 2.317 0.149 3.289; H 1.506 0.383 2.799; H 2.681 1.005 3.559; O -1.664 1.248 -3.637; H -1.034 0.759 -3.068; H -1.476 2.182 -3.459"}, {"species": "[MoF₄(OH)₂]²⁻", "spin": "triplet", "spins_tried": ["triplet", "singlet"], "ωB97M-V_⟨S²⟩": 2.007, "coordination_number": 6, "shape": "octahedral", "opposite_each_other": ["F and F", "F and OH", "F and OH"], "bonds_to_the_centre": [{"donor": "F", "B3LYP-D4_lengths_Å": [2.013, 2.014, 2.032, 2.032], "ωB97M-V_bond_orders": [0.47, 0.47, 0.46, 0.45]}, {"donor": "OH", "B3LYP-D4_lengths_Å": [1.961, 1.961], "ωB97M-V_bond_orders": [0.74, 0.74]}], "ωB97M-V_charges_e": {"Mo": 1.81, "F, on average": -0.7, "OH, on average": -0.51}, "ωB97M-V_spin_on_the_centre": 1.82, "most_positive_proton": {"on": "O", "ωB97M-V_charge_e": 0.383, "B3LYP-D4_bond_length_Å": 0.971}, "ωB97M-V_levels_eV": {"highest filled": -7.705, "lowest empty": 0.605}, "ωB97M-V_dipole_D": 5.04, "ωB97M-V_SMD_solvation_energy_kJ_per_mol": -879.0, "B3LYP-D4_zero_point_energy_kJ_per_mol": 86.1, "symmetry_number": 2, "searched": {"relaxations by the learned potential": 704, "constitutions ranked by DFT": 15, "forms that DFT began to relax": 35}, "other_forms": [{"form": "[MoOF₄(H₂O)]²⁻", "spin": "singlet", "shape": "octahedral", "donors": {"F": 4, "O": 1, "H₂O": 1}, "free_energy_above_it_with_no_outer_waters_kJ_per_mol": {"ωB97M-V": 67.6, "PBE0-D3(BJ)": 90.2, "r²SCAN-D4": 104.1, "LC-ωPBE-D3(BJ)": 90.0}}], "B3LYP-D4_harmonic_wavenumbers_cm⁻¹": "146 152 154 171 174 212 216 236 265 359 388 419 445 454 468 530 601 737 755 3752 3755", "B3LYP-D4_atoms_Å": "Mo 0.000 0.000 0.000; F 0.470 -1.781 -0.811; F -1.881 -0.604 -0.393; F -0.102 -0.847 1.844; F 0.121 0.880 -1.827; O -0.700 1.667 0.760; O 1.904 0.356 0.305; H -0.811 2.381 0.111; H 2.352 0.788 -0.441", "its_clusters_with_outer_waters": [{"hydrogen_bonds_given_to_the_outer_waters": 2, "hydrogen_bonds_taken_from_them": 7, "ωB97M-V_charge_on_them_e": -0.38, "B3LYP-D4_bonds_to_the_centre_Å": {"F": [2.017, 2.024, 2.03, 2.03], "OH": [1.944, 1.969]}, "ωB97M-V_chemical_potential_less_that_with_no_outer_waters_kJ_per_mol": -17.0}], "the_first_cluster's_B3LYP-D4_atoms_Å": "Mo 0.000 0.000 0.000; F 0.341 -1.757 -0.946; F -1.930 -0.583 -0.042; F 0.231 -0.933 1.788; F -0.289 0.820 -1.834; O -0.489 1.687 0.833; O 1.940 0.331 0.055; H -0.217 2.488 0.316; H 2.379 0.619 -0.773; O 1.421 2.552 -2.827; H 0.725 1.907 -2.553; H 2.240 2.025 -2.723; O 0.589 3.886 -0.491; H 0.950 3.500 -1.322; H 1.388 4.073 0.055; O -3.914 0.372 1.504; H -3.173 0.032 0.954; H -3.674 0.145 2.434; O -6.193 -0.974 0.809; H -6.927 -0.393 1.055; H -5.378 -0.475 1.072; O 2.795 -2.060 -2.062; H 3.267 -2.107 -1.203; H 1.856 -1.981 -1.776; O -3.275 -0.289 4.119; H -2.284 -0.232 4.187; H -3.608 0.380 4.736; O 0.252 2.304 3.320; H -0.035 3.202 3.543; H -0.112 2.118 2.409; O 3.629 -1.735 0.629; H 4.500 -1.351 0.811; H 3.024 -0.957 0.528; O 2.914 4.270 0.990; H 2.929 3.399 1.467; H 2.833 4.937 1.688; O -0.563 -0.182 4.209; H -0.322 0.766 4.111; H -0.284 -0.553 3.339; O 2.792 1.827 2.199; H 2.504 1.266 1.438; H 1.965 1.994 2.702; O 3.429 0.611 -2.387; H 4.364 0.701 -2.146; H 3.247 -0.363 -2.382"}], "run_times": ["a search by a learned potential (OrbMol-v2, with a cheap continuum), with single points by B3LYP-D4 in C-PCM water in PySCF, 2 runs (3 to 9 atoms): 18 to 113 s each on 8 vCPUs (AMD EPYC).", "relaxation of the likeliest forms by B3LYP-D4 in C-PCM water, in PySCF, 4 runs (9 atoms): 269 to 472 s each on 8 vCPUs (AMD EPYC).", "a search by a learned potential (OrbMol-v2, with a cheap continuum), with single points and forces by B3LYP-D4 in C-PCM water in PySCF, 3 runs (9 to 12 atoms): 69 to 130 s each on 8 vCPUs (AMD EPYC).", "a search by a learned potential (OrbMol-v2, with a cheap continuum and a closed-shell stand-in for the centre), with single points and forces by B3LYP-D4 in C-PCM water in PySCF, 3 runs (9 to 12 atoms): 87 to 123 s each on 8 vCPUs (AMD EPYC).", "relaxation of the likeliest forms by B3LYP-D4 in C-PCM water, in PySCF, 3 runs (3 to 9 atoms): 17 to 429 s each on 4 vCPUs (AMD EPYC).", "vibrations by B3LYP-D4 in C-PCM water, in PySCF, 6 runs (2 to 9 atoms): 5 to 260 s each on 4 vCPUs (AMD EPYC).", "def2-TZVPD single points in PySCF, in four functionals in SMD water, and in ωB97M-V also in C-PCM and a vacuum, 12 runs (2 to 9 atoms): 5 to 235 s each on 4 vCPUs (AMD EPYC).", "a search of outer waters by a learned potential (OrbMol-v2, with a cheap continuum), 2 runs (45 atoms): 698 to 866 s each on 32 vCPUs (AMD EPYC).", "relaxation with outer waters by B3LYP-D4 in C-PCM water, in PySCF, 4 runs (45 atoms): 615 to 1,939 s each on 16 vCPUs (AMD EPYC, Intel Xeon).", "a search of outer waters by a learned potential (OrbMol-v2, with a cheap continuum), with a closed-shell stand-in for the centre, 2 runs (45 atoms): 971 to 991 s each on 32 vCPUs (AMD EPYC).", "vibrations with outer waters by B3LYP-D4 in C-PCM water, in PySCF, 4 runs (45 atoms): 1,342 to 1,732 s each on 32 vCPUs (AMD EPYC).", "def2-TZVPD single points in PySCF, in three functionals in SMD water, 2 runs (45 atoms): 956 to 983 s each on 16 vCPUs (AMD EPYC).", "relaxation by B3LYP-D4 in C-PCM water, in PySCF (2 atoms): 17 s on 4 vCPUs (AMD EPYC)."]}